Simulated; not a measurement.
{"material": "amorphous Si₆₉Al₃₁ oxynitride with 7% N", "family": "silicate glasses and oxynitrides", "design": {"base": "Si", "second": "Al", "second_percent": 31, "third": null, "third_percent": 0, "fourth": null, "fourth_percent": 0, "nitrogen": 7}, "nominal_atomic_percent": {"Al": 11.14, "N": 4.48, "O": 59.58, "Si": 24.8}, "method": "The learned potential PET-MAD-S 1.6 cooled 6 melts of about 100 atoms (starting temperature 3900 to 4300 K) at 86 to 95 K/ps, with its pressure corrected to DFT's, to 45% of their starting temperature, and then to 300 K in a few ps. r²SCAN+rVV10 then relaxed each glass's atoms and volume at 0 K. Springs kept the hot anions from pairing. So fast a quench leaves more disorder than a real glass has, and the composition may really crystallise or unmix. VASP then calculated the cells in r²SCAN+rVV10 at one k-point, without spin. A cell counts as relaxed if no force is over 0.15 eV/Å. A learned potential proposes how the ions follow a strain or a field, and directions in which it slides are pinned. That can leave one cell's modulus a fifth too high. The moduli are Voigt's averages, an upper bound. Neighbours are counted within 1.32 times the cation's usual distance to its three nearest anions, and their means are over the cations. The mean bond length averages each kind of bond's median. The formation energy is from the elements' crystals and molecules, whose runs had their own cutoff and k-meshes, with no correction. The electrons' responses are plain r²SCAN's. The spectrum is of independent electrons on a finer mesh, with the empty bands raised by HSE06's shift. Tauc's line is fitted where α is 30,000 to 200,000 per cm, and no gap is given where it ends well below the cells' lowest transitions. The index is at 633 nm, from ε∞ in a finite field, with that spectrum's dispersion.", "check_against_measurements": {"summary": "Against measurements on dense films and bulk glasses of oxides and oxynitrides, this method's mean error, and its root-mean-square error in a change, were: density 1% low and 5% (45 cases); Young's modulus 18% low and 21% (29 cases); index 1% high and 3% (34 cases); dielectric constant κ 3% low and 37% (76 cases); Tauc gap 13% low and 23% (31 cases, and 1 with no value). Over amorphous materials of all sorts, they were 1% high and 2% for 50 bond lengths, and 1% high and 13% for 53 coordination numbers. No formation energy or thermal conductivity was compared.", "properties": {"density": {"bar": "met", "least_change_taken_as_resolved": "12%"}, "Young's modulus": {"bar": "missed, with an error in a change of 21% (23% among films), against a bar of 11% and 64% for predicting no change", "least_change_taken_as_resolved": "26%"}, "refractive index": {"bar": "missed, with an error in a change of 4.1% among films, against a bar of 3.5% and 19% for predicting no change", "least_change_taken_as_resolved": "7%"}, "dielectric constant κ": {"bar": "missed, with an error in a change of 37% (45% among films), against a bar of 15% and 90% for predicting no change", "least_change_taken_as_resolved": "57%"}, "Tauc gap": {"bar": "missed, with an error in a change of 23%, against a bar of 9% and 39% for predicting no change", "least_change_taken_as_resolved": "26%"}, "mean bond length": {"bar": "missed, with an error in a change of 2.7% among films, against a bar of 2% and 22% for predicting no change", "least_change_taken_as_resolved": "4%"}, "mean coordination number": {"bar": "missed, with an error in a change of 13% (15% among films), against a bar of 10% and 69% for predicting no change", "least_change_taken_as_resolved": "17%"}}}, "density_g_per_cm3": {"mean": 2.492, "standard_error": 0.052, "cells": 6}, "youngs_modulus_gpa": {"mean": 101.203, "standard_error": 4.342, "cells": 6}, "refractive_index": {"mean": 1.552, "standard_error": 0.014, "cells": 4}, "static_dielectric_constant": {"mean": 5.069, "standard_error": 0.276, "cells": 4}, "tauc_gap_ev": {"mean": 6.319, "standard_error": 0.033, "cells": 4}, "mean_coordination": {"mean": 4.056, "standard_error": 0.026, "cells": 6}, "mean_bond_length_angstrom": {"mean": 1.679, "standard_error": 0.004, "cells": 6}, "formation_energy_ev_per_atom": {"mean": -2.845, "standard_error": 0.012, "cells": 6}, "reuss_lower_bound_on_youngs_modulus_gpa": 95.14, "neighbours": {"Al": {"N": {"number": 0.403, "median_distance_angstrom": 1.846}, "O": {"number": 3.776, "median_distance_angstrom": 1.784}}, "N": {"Al": {"number": 1.0, "median_distance_angstrom": 1.846}, "Si": {"number": 2.037, "median_distance_angstrom": 1.7}}, "O": {"Al": {"number": 0.711, "median_distance_angstrom": 1.784}, "Si": {"number": 1.508, "median_distance_angstrom": 1.62}}, "Si": {"N": {"number": 0.372, "median_distance_angstrom": 1.7}, "O": {"number": 3.628, "median_distance_angstrom": 1.62}}}, "spectrum": {"note": "Near and below the gap it includes the defect states that so fast a quench leaves.", "photon_energy_ev": [5.3, 5.8, 6.3, 6.8, 7.3, 7.8, 8.3, 8.8, 9.3], "epsilon_2": [0.002, 0.01, 0.024, 0.071, 0.162, 0.303, 0.489, 0.699, 1.022]}, "notes_on_the_results": {"remarks": ["HSE06's highest filled and lowest empty levels at Γ, which may be a defect's, lie 4.91, 5.13, 5.34, 5.17 eV apart in the cells. It puts the six levels on each side of the gap 1.08 eV further apart, on average, than r²SCAN does.", "Tauc's line is fitted to the cells' mean r²SCAN spectrum of independent electrons, raised by that much, where α is 30,000 to 200,000 cm⁻¹. α first reaches 10,000 cm⁻¹ at 6.60 eV and 100,000 cm⁻¹ at 8.25 eV.", "The cells' own indices are 1.511, 1.578, 1.560, 1.558, and those cells' mean density is 2.469 g/cm³."]}, "run_times": ["melt and quench on the learned potential PET-MAD-S 1.6 (with VASP's single points, to correct its pressure), 6 runs (95 to 103 atoms): 4,085 to 5,895 s each on 4 vCPUs (AMD EPYC, Intel Xeon).", "r²SCAN+rVV10 relaxation in VASP, 6 runs (95 to 103 atoms): 195 to 405 s each on 16 vCPUs (AMD EPYC, Intel Xeon).", "r²SCAN response to a field in VASP, 4 runs (95 to 103 atoms): 666 to 1,210 s each on 16 vCPUs (AMD EPYC, Intel Xeon).", "r²SCAN response to a field in VASP (again, by damped steps, as the Born charges had missed their sum rule) (100 atoms): 2,401 s on 16 vCPUs (AMD EPYC).", "r²SCAN+rVV10 force constants in VASP, 4 runs (95 to 103 atoms): 351 to 757 s each on 16 vCPUs (AMD EPYC, Intel Xeon).", "r²SCAN+rVV10 elastic constants in VASP, 6 runs (95 to 103 atoms): 593 to 1,527 s each on 16 vCPUs (AMD EPYC, Intel Xeon).", "HSE06 levels in VASP, 4 runs (95 to 103 atoms): 109 to 154 s each on 16 vCPUs (AMD EPYC, Intel Xeon).", "r²SCAN optical spectrum in VASP, 4 runs (95 to 103 atoms): 278 to 721 s each on 16 vCPUs (AMD EPYC, Intel Xeon)."]}